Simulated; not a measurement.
{"film": "amorphous In–Ga oxide (In:Ga = 1:5)", "defect": "an oxygen vacancy", "method": "Plane-wave PAW DFT in VASP 6.6.1, with the potentials In_d, Ga_d_GW, Zn, O and H, at 450 eV, in a periodic amorphous cell of about 72 metal atoms, made self-consistent at the one k-point (¼, ¼, ¼). Each run begins with a rough one in PBEsol, which in a charged cell gives a BRMIX warning, as it starts from neutral atoms. Every run is a single point at a structure that r²SCAN relaxed in our DFT code, in a cell that a learned potential had quenched. A defect's structure is a minimum from a search about one site. It needn't be the lowest there, nor its charge the stable one. The cell has one defect for about 100 O, and a uniform background cancels any charge. Its O are matched to the perfect film's by the least movement, which also names any vacant site, and a distance from the defect is from the nearest of that site and its H. r²SCAN and LAK are meta-GGAs, and HSE06 is a screened hybrid. A shift is a core electron's binding energy, as XPS sees it, less its element's mean in the perfect cell. An initial-state shift has no hole, and is that of the depth of r²SCAN's 1s level, for the metals too. A shift with the hole comes from the cost in total energy of taking an electron from one atom's O 1s, In 3d, Ga 2p or Zn 2p shell and out of the cell, while the valence electrons relax, without spin, and the atoms and the other core electrons are held. That cost less the 1s level's depth is set against its mean over eight O, or two atoms of that metal, drawn at random from the perfect cell, and the difference is added to the initial-state shift. A defect's cell is aligned with the perfect one on the levels of the half of the atoms that lie furthest from the defect. The atoms described are any hydroxyl's O, the nearest metal to any H on metal and, where electrons are trapped, the nearby metal or pair of metals whose spheres gain most s electrons in r²SCAN. Beside an H, those must also match the metals that hold the electrons in our DFT code. If that leaves no O or no metal, the most changed one is added, which is that within 4 Å whose 1s level the defect moves most, up or down. In, Ga and Zn count as bonded to O within 2.65, 2.35 and 2.5 Å, and to H within 2.45, 2.2 and 2.25, and H to O within 1.3.", "film's_making": "The film is modelled by 8 cubic, periodic and stoichiometric cells of 180 atoms, with no surface and no hydrogen of their own. A learned potential cooled each from a melt, at 10 K/ps from 1,900 to 700 K, at no pressure. r²SCAN relaxed the cells to zero pressure, though a cube keeps a shear stress of about 1 GPa, and aged them: it put a vacancy (neutral, and +2) or a proton at each O, or a hydride beside each metal atom, relaxed, undid that and relaxed again, and kept any form that was over 0.04 eV lower with no O–O or metal–metal bond. A wider search can still find lower ones. A sputtered or ALD film isn't made so, and its structure may differ.", "known_errors": "An initial-state shift can have the wrong sign beside a defect: in our first 450 or so defects, r²SCAN's hole added 0.4 to 1.0 eV at a hydroxyl, and took 0.3 to 1.0 eV from a metal with trapped electrons, 0.2 ± 0.1 from a hydride's metal and 0.1 ± 0.2 from an O beside a vacancy. Beside a charged defect that was alone, with no free carriers, the shifts would be roughly 0.2 eV higher for each positive charge and lower for each negative one, which can be 100% of them, and that isn't added. The few drawn atoms leave the zero of the shifts with a hole unsure by about 0.04 eV, or 8% of a shift of 0.5 eV. In five defects' cells, a cutoff of 600 eV or four k-points moved r²SCAN's shifts by at most 0.01 eV, or 2% of their mean size. Between gases, such shifts were within about 5% of those of PySCF with all electrons, though each metal had only two or three gases. No larger cell was tried, and no second code has repeated a film.", "lab_check": "Against hydroxyls' measured O 1s shifts in eight crystalline hydroxides and oxyhydroxides, r²SCAN's were 14% (0.16 eV) off on average, mostly too small, which passes our bar of 25%. LAK's and HSE06's were 12% off. In amorphous InGaZnO₄, ZnGa₂O₄ and ZnAl₂O₄, seven separations of O 1s from a metal's line, less the same in that metal's own oxide, were 92% (0.23 eV) off in r²SCAN, which misses that bar, though the sources themselves scatter by 0.1 to 0.3 eV. The shifts of metal–metal bonds in GaSe and InSe had the right sign and were 33% too small, but are too few for a test. No shift at a vacancy or a hydride was checked.", "series": "XPS shifts: oxygen vacancies in amorphous In–Ga oxide (In:Ga = 1:5)", "cell": {"name": "cell 8, site 93", "atoms_with_no_defect": "In12 Ga60 O108", "side_Å": 12.98, "film's_density_g/cm³": 5.5}, "charge": "0", "metals_about_the_vacant_site_in_the_perfect_film": "InGa2", "atoms_within_4_Å_of_the_defect_or_described_below,_by_their_numbers_in_this_cell,_xyz_in_Å": "the vacant site: 0.00 0.00 0.00; Ga 16: -0.61 1.07 0.42; Ga 21: 0.88 -0.66 -0.88; O 148: -1.87 -0.31 1.03; O 143: 0.61 -2.48 -0.22; In 2: -0.98 -2.19 1.11; O 103: 1.62 0.79 2.32; O 137: -1.78 2.32 -0.47; O 76: 0.77 -0.94 -2.72; O 113: 2.77 -0.74 -0.84; O 90: -0.74 2.01 2.17; O 123: 1.77 1.82 -1.85; O 157: 0.61 3.11 0.22; Ga 40: 0.54 -0.31 3.28; O 85: 0.39 -2.04 2.63; O 127: -2.78 -1.21 -1.85; O 112: -0.80 1.26 -3.30; In 0: -1.21 -0.89 -3.34; Ga 67: 3.33 0.97 -1.29; Ga 64: -3.55 0.32 1.53; Ga 52: 0.49 3.35 2.03; O 107: 3.34 2.11 0.22; Ga 30: 3.31 1.16 1.83", "atoms": [{"line": "O 1s of atom 85", "is": "the most changed O within 4 Å", "neighbours_(and_how_many_O_each_metal_has)": "Ga at 1.86 Å (4 O), Ga at 1.87 Å (5 O), In at 2.05 Å (5 O)", "from_the_defect_Å": 3.35, "in_the_perfect_film": "Ga at 1.88 Å (4 O), Ga at 1.91 Å (4 O), In at 2.14 Å (5 O)", "moved_from_there_Å": 0.23, "initial-state_shift_in_r²SCAN_eV": 0.14, "of_which_the_change_from_the_perfect_film_eV": -0.3, "shift_with_the_hole_eV": {"r²SCAN": 0.19, "LAK": 0.18, "HSE06": 0.2}}, {"line": "Ga 2p of atom 21", "is": "a metal with a share of the trapped electrons", "neighbours": "O at 1.86, 1.90 and 1.96 Å; nearest metal Ga at 2.62 Å", "from_the_defect_Å": 1.41, "in_the_perfect_film": "O at 1.80, 1.82, 1.84 and 1.90 Å; nearest metal In at 2.93 Å", "moved_from_there_Å": 0.41, "s_electrons_gained_in_r²SCAN": 0.09, "initial-state_shift_in_r²SCAN_eV": -0.15, "of_which_the_change_from_the_perfect_film_eV": 0.07, "shift_with_the_hole_eV": {"r²SCAN": -0.61, "LAK": -0.64, "HSE06": -0.66}}, {"line": "Ga 2p of atom 16", "is": "a metal with a share of the trapped electrons", "neighbours": "O at 1.93, 1.96 and 2.00 Å; nearest metal Ga at 2.62 Å", "from_the_defect_Å": 1.3, "in_the_perfect_film": "O at 1.84, 1.85, 1.87 and 1.91 Å; nearest metal In at 3.04 Å", "moved_from_there_Å": 0.66, "s_electrons_gained_in_r²SCAN": 0.07, "initial-state_shift_in_r²SCAN_eV": 0.21, "of_which_the_change_from_the_perfect_film_eV": 0.2, "shift_with_the_hole_eV": {"r²SCAN": -0.25, "LAK": -0.25, "HSE06": -0.27}}], "other_atoms_within_4_Å": {"columns": "the atom (and its neighbours), its distance from the defect in Å, its initial-state shift in r²SCAN, and the change in that from the perfect film, in eV", "rows": ["O 148 (InGa2) 2.15 0.03 0.25", "O 143 (InGa2) 2.56 0.00 0.12", "In 2 (5 O) 2.65 0.27 0.04", "O 103 (Ga2) 2.94 -0.51 -0.15", "O 137 (Ga3) 2.96 0.06 0.01", "O 76 (In2Ga) 2.98 -0.74 -0.29", "O 113 (Ga3) 2.99 0.10 -0.24", "O 90 (Ga3) 3.05 -0.28 -0.11", "O 123 (InGa2) 3.14 -0.48 -0.05", "O 157 (Ga3) 3.17 0.07 0.06", "Ga 40 (4 O) 3.34 0.09 -0.01", "O 127 (InGa2) 3.55 -0.18 0.17", "O 112 (In2Ga) 3.63 -0.43 0.04", "In 0 (6 O) 3.66 -0.27 0.04", "Ga 67 (4 O, was 5 O) 3.70 -0.07 -0.08", "Ga 64 (4 O, was 5 O) 3.88 0.29 0.30", "Ga 52 (4 O) 3.95 0.21 0.04", "O 107 (Ga3) 3.96 -0.02 0.10", "Ga 30 (4 O) 3.96 0.12 0.04"]}, "initial-state_shifts_in_r²SCAN_of_the_cell's_107_O": {"mean_change_from_the_perfect_film_of_the_13_within_4_Å_eV": -0.03, "greatest_eV": {"here": 0.78, "at_the_same_sites_in_the_perfect_film": 0.89}, "number_over_+0.8_eV": {"here": 0, "at_the_same_sites_in_the_perfect_film": 1}}, "mean_seconds_for_one_hole_on_16_vCPUs,_with_the_last_two_starting_from_r²SCAN's_orbitals": {"the start in PBEsol": 308, "r²SCAN": 442, "LAK": 510, "HSE06": 3173}, "run_times": ["r²SCAN ground state, with core levels and field gradients, in VASP, 2 runs (179 to 180 atoms): 563 to 735 s each on 16 vCPUs (AMD EPYC, Intel Xeon).", "single points with a core hole in r²SCAN, then LAK, then HSE06, in VASP, 3 runs (179 atoms): 3,936 to 4,864 s each on 16 vCPUs (AMD EPYC, Intel Xeon).", "LAK ground state, with core levels and field gradients, in VASP (179 atoms): 698 s on 16 vCPUs (Intel Xeon).", "HSE06 ground state, with core levels and field gradients, in VASP (179 atoms): 3,457 s on 16 vCPUs (AMD EPYC)."]}